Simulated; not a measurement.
{"formula": "K2SrTh2Mo6O24", "space_group": "P-1", "property": "refractive index and optical absorption", "method": {"name": "r²SCAN by independent particles, moved to HSE06's gap, without excitons, local fields, phonons or spin–orbit coupling", "program": "dft", "known_error": "In our tests on 54 crystals with direct gaps over 1.2 eV, it missed the refractive index measured below the gap by 3% on average, while Abbe numbers were about a quarter too high, and absorption near the edge was often only half the measured."}, "notes": ["The onsets share the error of HSE06's gap. In our tests on 35 oxides of early transition metals to which it gave over 4 eV, HSE06's gap was always wider than the measured one, mostly an edge of absorption, by 1.0 eV on average.", "Coordinates of k are in the reciprocal axes of the conventional cell.", "The remaining notes are on the crystal's structure and ground state.", "The gap in r²SCAN is typically 20 to 30% too narrow, by our tests."], "values": {"refractive_index_at_long_wavelengths": 2.12, "electronic_permittivity": 4.52, "refractive_index_at_589_nm": 2.19, "refractive_index_at_589_nm_by_polarisation": {"at 37° from c": 2.16, "at 53° from c": 2.19, "at 20° from a": 2.23}, "birefringence_at_long_wavelengths": 0.059, "birefringence_at_589_nm": 0.068, "abbe_number": 22, "onset_of_direct_absorption_at_1_per_μm_eV": 4.42, "onset_above_band_gap_eV": 0.4, "onset_of_direct_absorption_at_10_per_μm_eV": 4.75, "direct_absorption_at_589_nm_per_μm": 0, "efficiency_of_an_ideal_solar_cell_0.5_μm_thick_by_direct_absorption_percent": 0.0}, "structure": {"cell": {"a": 7.996, "b": 8.303, "c": 16.005, "alpha": 101.59, "beta": 103.01, "gamma": 96.64}, "sites": [["K", "2i", 0.1439, -0.007, 0.1596], ["K", "2i", 0.2, 0.2216, 0.4398], ["Sr", "2i", 0.3372, 0.8695, 0.8404], ["Th", "2i", 0.0539, 0.4993, 0.1601], ["Th", "2i", 0.3112, 0.8084, 0.5023], ["Mo", "2i", 0.0879, 0.5512, 0.6482], ["Mo", "2i", 0.1433, 0.1743, 0.6678], ["Mo", "2i", 0.2264, 0.2517, 0.9972], ["Mo", "2i", 0.3903, 0.6666, 0.0202], ["Mo", "2i", 0.4595, 0.8685, 0.3154], ["Mo", "2i", 0.4804, 0.5081, 0.6619], ["O", "2i", 0.0401, 0.6737, 0.7456], ["O", "2i", 0.0521, 0.3238, 0.9221], ["O", "2i", 0.0544, 0.8843, 0.4182], ["O", "2i", 0.087, 0.3666, 0.73], ["O", "2i", 0.126, 0.043, 0.7372], ["O", "2i", 0.1253, 0.5495, 0.414], ["O", "2i", 0.1248, 0.2471, 0.0862], ["O", "2i", 0.133, 0.7085, 0.5917], ["O", "2i", 0.1895, 0.0458, 0.9379], ["O", "2i", 0.2111, 0.3866, 0.5985], ["O", "2i", 0.2136, 0.6574, 0.9222], ["O", "2i", 0.2486, 0.7633, 0.2547], ["O", "2i", 0.2716, 0.5417, 0.0759], ["O", "2i", 0.276, 0.052, 0.5964], ["O", "2i", 0.317, 0.4368, 0.2618], ["O", "2i", 0.3497, 0.6153, 0.728], ["O", "2i", 0.3845, 0.3875, 0.9398], ["O", "2i", 0.4116, 0.868, 0.0818], ["O", "2i", 0.4083, 0.2877, 0.7271], ["O", "2i", 0.4119, 0.9983, 0.417], ["O", "2i", 0.4699, 0.6921, 0.4062], ["O", "2i", 0.4576, 0.2589, 0.0613], ["O", "2i", 0.4837, 0.6369, 0.5858], ["O", "2i", 0.4957, 0.0297, 0.2643]], "relaxed_in": "r²SCAN", "starting_structure": "a measured one from the Crystallography Open Database"}, "ground_state": {"method": "r²SCAN", "program": "dft", "energy_above_hull_meV_per_atom": 27, "magnetic_order": "none"}, "notes_on_the_results": {"notes": ["Every transition is moved up by 1.05 eV, which makes the least direct gap 4.03 eV, as in HSE06. That is also its band gap, to within 0.02 eV.", "The transition across r²SCAN's least direct gap, at the zone-boundary point k = (0, 0.5, −0.5), is forbidden or nearly so: its Kane energy 2|p|²/m is under 0.01 eV. The first transition at that point whose mean Kane energy is 1 eV or more lies 1.09 eV higher.", "Direct absorption that is under 1 per μm, but can still matter in a thick piece, begins at the least direct gap of 4.03 eV.", "Some polarisation reaches 1 per μm at 4.31 eV, and at 4.52 eV all of them do, a spread of 0.21 eV. The first polarisation lies at 39° from c and the last at 31° from b, 85° apart. In between, the strongest absorption falls back to 1.0 per μm, at 4.40 eV.", "Up to 11 eV, the mean ε₂, smoothed by 0.1 eV, has peaks of 7.8 at 5.8 eV and 5.2 at 9.8 eV."]}, "run_times": {"this_property": ["HSE06 single point with band energies (70 atoms, 9 k-points, bands at 7 k-points): 97 s on 32 vCPUs (Intel Xeon).", "r²SCAN single point with independent-particle optics (70 atoms, 24 k-points, 609 bands, k·p interpolation between the k-points): 2.5 min on 16 vCPUs (AMD EPYC).", "r²SCAN single point with independent-particle optics (70 atoms, 24 k-points, 1 k-point for the optics, 228 empty bands): 2.8 min on 16 vCPUs (Intel Xeon).", "Together these used 2.3 vCPU-hours."]}}